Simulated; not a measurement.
{"formula": "YCuO2", "space_group": "R-3m", "property": "infrared spectrum", "method": {"name": "r²SCAN, from the harmonic vibrations at Γ and the Born charges", "program": "dft", "known_error": "In our tests of r²SCAN on 200 measured infrared and Raman lines of 41 crystals, half of the frequencies were within 1.6% and nine in ten within 7%, soft ones worst, but no intensity was compared with a measurement."}, "notes": ["By symmetry, the optical modes are A1g + Eg, seen in Raman spectra alone; and 2A2u + 2Eu, seen in infrared spectra alone.", "The lines are at their harmonic, transverse frequencies. Stability away from Γ wasn't calculated. Intensities are areas, averaged over directions and for a mole of the formula as it's written. A relative one has the largest as 100, and is null where symmetry forbids the line. Brackets give the direction of the field that is absorbed. Only the main shares of the kinetic energy are given. A line with no motion named may still stretch bonds.", "The remaining notes are on the crystal's structure and ground state.", "r²SCAN binds monovalent Cu in oxides too weakly against divalent Cu and the metal, by about 0.1 eV for each Cu atom in our test against measurement. So it makes Cu₂O unstable against CuO and Cu, though the real one is stable.", "r²SCAN puts Cu's and Ag's filled d levels too high, so such a compound's gap is typically 0.8 to 1.5 eV too narrow, and can close."], "structure": {"cell": {"a": 3.533, "c": 17.001}, "sites": [["Y", "3a", 0, 0, 0], ["Cu", "3b", 0, 0, 0.5], ["O", "6c", 0, 0, 0.3936]], "relaxed_in": "r²SCAN", "starting_structure": "a calculated one from the Materials Project"}, "values": {"infrared_active_lines": 4, "strongest_line_cm-1": 328, "its_intensity_km_per_mol": 1388, "total_intensity_km_per_mol": 2274, "highest_polar_longitudinal_frequency_cm-1": 725, "lines": [{"frequency_cm-1": 127, "symmetry": "Eu (⊥ c)", "relative_intensity": 4, "raman_active": false, "kinetic_energy": "Cu 63%, Y 35%"}, {"frequency_cm-1": 250, "symmetry": "A2u (∥ c)", "relative_intensity": 12, "raman_active": false, "kinetic_energy": "Y 51%, Cu 39%"}, {"frequency_cm-1": 328, "symmetry": "Eu (⊥ c)", "relative_intensity": 100, "raman_active": false, "kinetic_energy": "O 81%, Y 17%", "motion": "bends CuO₂ groups"}, {"frequency_cm-1": 372, "symmetry": "Eg", "relative_intensity": null, "raman_active": true, "kinetic_energy": "O 100%", "motion": "turns CuO₂ groups"}, {"frequency_cm-1": 621, "symmetry": "A2u (∥ c)", "relative_intensity": 48, "raman_active": false, "kinetic_energy": "O 73%, Cu 26%", "motion": "stretches Cu–O antisymmetrically"}, {"frequency_cm-1": 679, "symmetry": "A1g", "relative_intensity": null, "raman_active": true, "kinetic_energy": "O 100%", "motion": "stretches Cu–O symmetrically"}]}, "ground_state": {"method": "r²SCAN", "program": "dft", "energy_above_hull_meV_per_atom": 21, "magnetic_order": "none"}, "notes_on_the_results": {"notes": ["The Born charges, as means over directions and each element's atoms, are 3.93 for Y, 0.42 for Cu and −2.17 for O."]}, "run_times": {"this_property": ["r²SCAN DFPT Γ-point phonons, permittivity and Born charges with their ground state (4 atoms, 256 k-points, 256-point k-mesh for the field's response in a reduced basis): 2.7 min on 4 vCPUs (Intel Xeon)."]}}